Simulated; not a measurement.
{"formula": "Y5RhIn4", "space_group": "P4/mmm", "property": "magnetic ground state among collinear orders", "method": {"name": "r²SCAN", "program": "dft", "known_error": "On metals with no moment on V to Ni or in an f shell in our tests, it told rightly whether a magnet has a net moment or is an antiferromagnet in 4 of 7, gave moments to 7 of 18 that have no magnetic order, and made weak magnets' moments several times too large. Its competing phases and elements may have used any of our builds. Put on one zero, their energies agreed within 0.13 meV per atom in nine of ten, but about one magnetic run in fifty ended in another state."}, "notes": ["The moments are spins alone, and a site's is that within a sphere whose radius is about 0.4 of its atom's shortest bond.", "A label such as Y1 counts that element's sites, in the structure's order.", "The polarisation is averaged over about 0.1 eV."], "caution": "Some of these results are doubtful; see the notes after them.", "structure": {"cell": {"a": 3.471, "c": 20.889}, "sites": [["Y", "1a", 0, 0, 0], ["Y", "2g", 0, 0, 0.2092], ["Y", "2g", 0, 0, 0.4201], ["Rh", "1d", 0.5, 0.5, 0.5], ["In", "2h", 0.5, 0.5, 0.1044], ["In", "2h", 0.5, 0.5, 0.3124]], "relaxed_in": "r²SCAN", "starting_structure": "a calculated one from the Alexandria database"}, "values": {"magnetic_order": "ferrimagnetic", "kind_of_order_is_decided_in_this_method": false, "net_moment_μB_per_formula_unit": 0.18, "magnetisation_T": 0.008, "site_moments_μB": {"Y1": -0.2, "Y2": 0.17}, "spin_polarisation_at_fermi_level_percent": 0, "list_of_orders": [{"order": "the ground state's order (spins opposed in none of the Y1–Y1 pairs at 3.47 Å, all of the Y1–Y2 pairs at 4.37 Å and none of the Y2–Y2 pairs at 12.15 Å)", "energy_meV_per_magnetic_atom": -2.7}, {"order": "spins opposed in none of the Y1–Y1 pairs at 3.47 Å, all of the Y1–Y2 pairs at 4.37 Å and all of the Y2–Y2 pairs at 12.15 Å", "energy_meV_per_magnetic_atom": -1.6}, {"order": "parallel spins", "energy_meV_per_magnetic_atom": 0}]}, "ground_state": {"method": "r²SCAN", "program": "dft", "energy_above_hull_meV_per_atom": 44}, "notes_on_the_results": {"notes": ["By their coarse meshes of k-points, the list's energies can be several meV off.", "The magnetic order is undecided, since the lowest states are too close to rank with confidence. One of them has a net moment of 0.6 μB per formula unit, and the values are for another. Spins are parallel out to 3.47 Å, and opposed in all of the Y1–Y2 pairs at 4.37 Å and in none of the Y1–Y1 pairs at 4.91 Å. DFT often gives a metal weak moments that the real one lacks, so this one's may not be real.", "No state is clearly lower than this one, of those found from 15 collinear starts. The list's distances and energies, per magnetic atom, are from rougher runs with fewer k-points, on the structure relaxed from parallel spins. With the full k-points, and relaxed only where that promised a gain, this state lies 2.7 meV per magnetic atom below parallel spins. Relaxing this order promised next to no gain, so its structure is the one to which the parallel start relaxed. The list leaves out further states, from +0.3 up. The atoms that count as magnetic here are 3/5 of the Y."]}}